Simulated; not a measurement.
{"formula": "SnTeSe4", "space_group": "P2/m", "property": "Seebeck coefficient against doping and temperature", "of": {"carriers": "electrons"}, "method": {"name": "Boltzmann equation at a constant relaxation time, on r²SCAN's bands with spin–orbit coupling and without rVV10", "program": "The DFT code and BoltzTraP2 26.3.1", "known_error": "In our tests on six undoped semimetals at 300 K, it had the wrong sign in four, and missed the measured coefficients by 9 to 177 μV/K. In later tests with the DFT code on ScAs and WSi₂, whose bands overlap by over 1 eV, it had the right signs, and missed their small coefficients by up to 7 μV/K. In our tests on 18 doped crystals with gaps under 1 eV in r²SCAN, it missed 76 measured coefficients by 24 μV/K in the median, and nine in ten by under 100."}, "notes": ["BoltzTraP2 interpolated the bands from 598 k-points that symmetry leaves distinct, and misses further points near the edges by about 1 meV.", "Each mass is that of one parabolic band with as many electrons and the same conductivity or Seebeck coefficient. Those are of the electrons alone, and count the undoped crystal's own among them.", "The values without an axis are for grains of all orientations side by side. In so low a symmetry the axes are the conductivity's principal ones, which are found anew at each doping and temperature.", "While one sign of carrier conducts, the coefficient depends on how the relaxation time changes with energy, and not on its length. The second set of values has scattering in proportion to the density of states, which in doped crystals missed measurements by more, nearly always falling short, and sometimes had the wrong sign. Among undoped semimetals it had the measured sign in CoSi, NbP, NbAs, TaAs and ScAs, but on r²SCAN's bands not in Fe₂VAl.", "Doping only moves the Fermi level in the static crystal's bands, which is crude at 10²¹ per cm³. Phonon drag and polarons are left out, and whether the crystal can be so doped or so heated isn't calculated."], "caution": "Some of these results are doubtful; see the notes after them.", "values": {"net_doping_per_cm3": [1e+18, 1e+19, 1e+20, 1e+21], "seebeck_coefficient_microvolt_per_K": {"300 K": [48, 20, -52, null], "600 K": [51, 37, -63, null], "900 K": [38, 30, -40, null]}, "seebeck_coefficient_with_scattering_by_density_of_states_microvolt_per_K": {"300 K": [-81, -78, -31, null], "600 K": [-80, -78, -55, null], "900 K": [-74, -73, -62, null]}, "seebeck_coefficient_by_axis_microvolt_per_K": {"best conducting": {"300 K": [60, 34, -50, null], "600 K": [45, 33, -61, null], "900 K": [34, 26, -41, null]}, "second": {"300 K": [51, 19, -53, null], "600 K": [74, 59, -60, null], "900 K": [60, 51, -30, null]}, "third": {"300 K": [22, -6, -53, null], "600 K": [30, 18, -69, null], "900 K": [15, 9, -50, null]}}, "conductivity_over_relaxation_time_1e18_per_ohm_m_s": {"300 K": [2.8, 2.8, 6.9, null], "600 K": [6.1, 6.1, 7.9, null], "900 K": [10, 10, 11, null]}, "conductivity_over_relaxation_time_by_axis_1e18_per_ohm_m_s": {"best conducting": {"300 K": [3.9, 3.8, 8.4, null], "600 K": [7.5, 7.5, 9.6, null], "900 K": [12, 12, 13, null]}, "second": {"300 K": [2.5, 2.5, 6.6, null], "600 K": [6.1, 6.0, 7.6, null], "900 K": [11, 11, 11, null]}, "third": {"300 K": [2.0, 2.0, 5.8, null], "600 K": [4.7, 4.7, 6.5, null], "900 K": [8.1, 8.2, 9.2, null]}}, "undoped_seebeck_coefficient_microvolt_per_K": {"300 K": 51, "600 K": 52, "900 K": 39}, "undoped_seebeck_coefficient_with_scattering_by_density_of_states_microvolt_per_K": {"300 K": -81, "600 K": -80, "900 K": -74}, "undoped_seebeck_coefficient_by_axis_microvolt_per_K": {"best conducting": {"300 K": 62, "600 K": 47, "900 K": 35}, "second": {"300 K": 55, "600 K": 75, "900 K": 61}, "third": {"300 K": 25, "600 K": 32, "900 K": 16}}, "undoped_conductivity_over_relaxation_time_1e18_per_ohm_m_s": {"300 K": 2.8, "600 K": 6.1, "900 K": 10}, "undoped_conductivity_over_relaxation_time_by_axis_1e18_per_ohm_m_s": {"best conducting": {"300 K": 3.9, "600 K": 7.5, "900 K": 12}, "second": {"300 K": 2.5, "600 K": 6.1, "900 K": 11}, "third": {"300 K": 2.0, "600 K": 4.7, "900 K": 8.1}}, "undoped_carriers_of_each_sign_per_cm3": {"300 K": 2.2e+19, "600 K": 5.3e+19, "900 K": 9.5e+19}, "fermi_level_above_the_conduction_band_bottom_eV": {"300 K": [0.07, 0.07, 0.2, null], "600 K": [0.11, 0.12, 0.2, null], "900 K": [0.15, 0.16, 0.22, null]}, "conductivity_mass_in_electron_masses": {"300 K": [0.39, 0.39, 0.41, null], "600 K": [0.41, 0.41, 0.42, null], "900 K": [0.43, 0.43, 0.43, null]}, "seebeck_mass_in_electron_masses": {"300 K": [0.38, 0.38, 0.38, null], "600 K": [0.39, 0.39, 0.4, null], "900 K": [0.43, 0.43, 0.45, null]}, "highest_power_factor_over_relaxation_time_1e10_W_per_m_K2_s": {"300 K": 2.6, "600 K": 9.8, "900 K": 20}, "doping_at_that_power_factor_per_cm3": {"300 K": 6e+20, "600 K": 6e+20, "900 K": 7e+20}, "seebeck_coefficient_at_that_power_factor_microvolt_per_K": {"300 K": -27, "600 K": -51, "900 K": -73}, "overlap_of_these_bands_eV": 0.05}, "structure": {"cell": {"a": 6.713, "b": 3.881, "c": 6.655, "beta": 109.32}, "sites": [["Sn", "1a", 0, 0, 0], ["Te", "1e", 0.5, 0.5, 0], ["Se", "2m", 0.2383, 0, 0.7379], ["Se", "2n", 0.2399, 0.5, 0.2545]], "relaxed_in": "r²SCAN+rVV10", "starting_structure": "a calculated one from the Alexandria database"}, "ground_state": {"method": "r²SCAN+rVV10", "program": "dft", "energy_above_hull_meV_per_atom": 19, "magnetic_order": "none"}, "notes_on_the_results": {"notes": ["The undoped crystal's own electrons and holes change the coefficient by 10 μV/K or more up to 10¹⁹ per cm³ at 300 K, up to 10²⁰ at 600 K and up to 10²⁰ at 900 K, and the second set's often at heavier doping and lower temperature too. Those values, of which some even have their sign reversed, hang on the overlap, and on giving electrons and holes the same relaxation time. r²SCAN can close a real gap. HSE06 gives these bands a gap of 0.22 eV.", "The bands have an overlap of 0.05 eV, against an overlap of 0.06 eV without spin–orbit coupling. A narrow gap or an overlap can change much with the method, and these results with it.", "Within 0.3 eV of their bottom, the conduction bands have minima at the zone-boundary point k = (0.5, 0.5, −0.5) (one valley). Here k is in the reciprocal axes of the conventional cell. Valleys with a barrier of under 15 meV between them count as one.", "If the real crystal has a gap, even HSE06 may leave it too narrow or closed, since the structure was relaxed without one, which can move the bonds that set it.", "The undoped values hang on the overlap, and the coefficient above all on the assumption that electrons and holes have the same relaxation time. At 300, 600 and 900 K the two sets disagree even in its sign, so the bands alone don't settle it.", "A null Seebeck coefficient at one doping is where the Fermi level would lie over 0.5 eV beyond the overlap, which wasn't calculated.", "The highest power factor is sought among the dopings of 10¹⁷ to 10²¹ per cm³ that give the coefficient the carriers' own sign, and leave the Fermi level within 0.5 eV of the overlap. At 300, 600 and 900 K it is still rising at one of those limits. At 300, 600 and 900 K its coefficient is under 100 μV/K in size, so the carriers' own conduction of heat would leave a poor thermoelectric.", "The remaining notes are on the crystal's structure and ground state.", "The ground state's bands, in r²SCAN+rVV10, touch or overlap only slightly, and that functional can close a real gap."]}, "run_times": {"this_property": ["r²SCAN single point, 2 runs (6 atoms): 9 s (54 k-points) and 40 s (560 k-points) on 4 vCPUs (Intel Xeon).", "r²SCAN single point with band energies, 2 runs (6 atoms, 250 k-points): 34 s (bands at 1,228 k-points) and 45 s (bands at 386 k-points) on 16 vCPUs (Intel Xeon).", "r²SCAN single point with band energies (6 atoms, 250 k-points, bands at 37 k-points): 27 s on 4 vCPUs (Intel Xeon).", "r²SCAN+SOC single point with band energies, 3 runs (6 atoms, 320 k-points): from 24 s (bands at 72 k-points) to 59 s (bands at 300 k-points) on 16 vCPUs (Intel Xeon), summing to 2.3 min.", "BoltzTraP2, band interpolation and Boltzmann transport (6 atoms, 7 bands, 598 irreducible k-points): 6 s on 4 vCPUs (AMD EPYC).", "BoltzTraP2, band interpolation and search for valleys (6 atoms, 7 bands, 598 irreducible k-points): 4 s on 4 vCPUs (AMD EPYC).", "Together these used 64 vCPU-minutes."]}}